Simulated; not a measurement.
{"formula": "LaCoO3", "space_group": "R-3c", "property": "point defect", "of": {"defect": "La vacancy"}, "method": {"name": "HSE06 supercell at one k-point, with the atoms held where r²SCAN left them after a search in PBEsol, and corrected for its size", "program": "VASP 6.6.1, with our DFT code for the band gap and the permittivities, and pydefect 0.10.1 for the correction"}, "notes": ["Charges from +1 to −3 were calculated, in a supercell of 80 atoms whose images lie 10.7 Å apart. There, at one mean-value k-point, away from Γ, VASP relaxed 14 defect structures with PBEsol, and then, with r²SCAN, the best at each charge that the defect held. A relaxation stops, often at its first step in the second functional, once it is predicted to gain under 4 meV more in the first or 8 meV in the second, and that gain is counted. One that runs out of steps may have up to 50 meV left. The size correction (after Kumagai and Oba) uses a static permittivity of 28 to 31 by axis.", "The host's Co may turn high-spin beside a defect, which wasn't sought, so lower states may have been missed.", "The remaining notes are on the crystal's structure and ground state.", "A real form can lie above another if it is made at high pressure or temperature. DFT can also misrank two forms, as r²SCAN puts rutile above anatase, and hcp Co above bcc."], "caution": "Some of these results are doubtful; see the notes after them.", "structure": {"cell": {"a": 5.423, "c": 12.972}, "sites": [["La", "6a", 0, 0, 0.25], ["Co", "6b", 0, 0, 0], ["O", "18e", 0.4448, 0, 0.25]], "relaxed_in": "r²SCAN", "starting_structure": "a calculated one from the Materials Project"}, "values": {"stable_charges": null, "transition_levels": null}, "ground_state": {"method": "r²SCAN", "program": "our DFT code", "energy_above_hull_meV_per_atom": 16, "magnetic_order": "none"}, "notes_on_the_results": {"notes": ["The perfect crystal gains by a distortion that a defect or a carrier set off in another calculation, so it is probably unstable at 0 K, and these numbers are for the undistorted form.", "VASP then ran HSE06 on two of the defect's structures and on the perfect cell, with the atoms held. Those are the states that were stable in r²SCAN or might become so, and the hybrid hasn't tested any other charge. The valence-band top is the perfect cell's highest level, moved by r²SCAN's step from its k-point to the true top, and the gap of 2.7 eV is HSE06's by our DFT code.", "Its levels in HSE06 aren't settled, since not every run finished soundly.", "Counting from the valence-band top, the study from r²SCAN's energies, in the same gap, has (0/−1) not settled; (−1/−2) not settled; (−2/−3) not settled. Not all of that study's levels are settled.", "These further numbers aren't settled. HSE06 has only a state at a charge of −3, and so no level.", "The remaining notes are on the crystal's structure and ground state.", "The crystal lies 16 meV per atom above another structure of this formula, one from our own calculations in space group Pnma.", "In r²SCAN, a gap as narrow as this crystal's is often half the real one, or less."], "on_the_method": {"known_error": "This sort of defect wasn't checked systematically, but donors' levels deeper than 0.1 eV were 0.3 eV from measured ones on average, and anion vacancies' 0.5 eV."}}, "run_times": {"this_property": ["Our DFT code, r²SCAN single point (10 atoms, 108 k-points): 6 s on 4 vCPUs (AMD EPYC).", "Our DFT code, HSE06 single point with band energies (10 atoms, 5×5×5 k-mesh, bands at 3 k-points): 55 s on 16 vCPUs (AMD EPYC).", "Our DFT code, r²SCAN single point with band energies (10 atoms, 243 k-points, bands at 4 k-points): 8 s on 4 vCPUs (AMD EPYC).", "Our DFT code, r²SCAN DFPT Γ-point phonons, permittivity and Born charges with their ground state (10 atoms, 7×7×7 k-mesh, further k-points of its own for the field's response): 68 s on 16 vCPUs (AMD EPYC).", "pydefect, finite-size charge corrections, 16 runs: 2 to 3 s each on 4 vCPUs (AMD EPYC), summing to 35 s.", "Its runs, timed or not, include those on the perfect crystal, and the semilocal search for the defect's structures."]}}